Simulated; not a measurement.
{"property": "core-level binding energies and their shifts (XPS)", "surface": "bare amorphous InGaZnO₄", "species": "HCOOH (formic acid), adsorbed whole. 1 of its O is bonded to 1 Zn of the surface. It donates 1 hydrogen bond.", "structure_from": "r²SCAN+rVV10 in our DFT code relaxed it, after a search with a learned potential. It's the lowest structure found in which the adsorbate stays whole, but the search also met a lower product of a reaction. In that functional it lies at -1.50 eV from the clean slab and the free adsorbate.", "slab": "The slab was cut from a glass that the learned potential PET-MAD-S 1.6 quenched from the melt, and that r²SCAN+rVV10 relaxed to zero stress. Its lower part is held, and carries three split water molecules. That potential placed the water, and annealed the slab, and r²SCAN+rVV10 then chose among several forms. Here its cell has 53 O, 12 Zn, 12 In, 12 Ga, 8 H and C in all, on 1.16 nm², which makes 0.86 of the added species per nm². This is one patch of 1.2 nm² of one glass, whose sites differ from each other and from other patches'.", "definition": "A binding energy is the energy that takes one electron out of that atom's core shell, with the other electrons relaxed and the nuclei held, as in the main line of an X-ray photoelectron spectrum (XPS). It counts from the clean face's vacuum level, with the substrate's own lines held where they are on the clean face, as spectra are aligned in practice. A measured spectrum counts from the sample's Fermi level, and so lies several eV lower, so it's the distances between the lines here, the substrate's included, that compare with one. A shift is this line less the other, so that a positive one is a higher binding energy. Its initial-state part is the change in the depth of the shell's Kohn–Sham level without a hole, and its final-state part is the rest, which is negative where the hole is better screened. Satellites, multiplets and vibrations are left out.", "method": "Plane-wave PAW DFT in VASP 6.6.1, in r²SCAN, HSE06 and PBEsol, all on that one structure, with a cutoff of 450 eV, real-space projectors, Gaussian smearing of 0.05 eV, the Γ point, and the Coulomb kernel cut off across the vacuum. The PAW files are O, Zn, In_d, Ga_d, H and C. Each energy is the difference of two self-consistent total energies, with and without the hole (ΔSCF). The hole is spherical and has no spin, and the rest of the core is frozen. The runs have no spin. The electron leaves the slab. Our own classical correction turns the thin slab, with a hole in every cell, into a thick solid with one hole. It treats the hole as a charge in a layered dielectric (after Komsa and Pasquarello, Phys. Rev. Lett. 110, 095505, 2013), whose permittivity is the slab's own answer to a field in r²SCAN. With a hole the bands' fillings are held, with few or no empty bands, so VASP's warnings of too few bands and of their order are expected. The energy is minimised until a step gains under 3 meV, or for at most 16 steps (twice, if those still gain over 30), in PBEsol from the ground state's orbitals, and then in each other functional from the last one's. That aims at the state which grows out of the ground state, though where the hole pulls an empty level down, electrons can drift into it. Charges are Bader's, from critic2, and count the hole's own. They're only a rough guide to a shift, since a hole makes its atom's basin swell, and the border between two atoms of one element moves easily. So a species' gain of Bader electrons overstates what the hole draws from the slab, most of all where its atom is bonded to the surface. A bond here is a distance within about 0.4 Å of the sum of two covalent radii.", "scale": "The calculation gives only differences, so each functional is made to match one measured line of each element, which no shift depends on: O 1s at 539.9 eV in H2O gas (as given by Ozaki et al., 2016); C 1s at 290.84 eV in CH4 gas (as given by Wang and Chong, 2025); Zn 2p3/2 at 1021.8 eV from the Fermi level in zinc (as given by the X-Ray Data Booklet), with HSE06 made to match r²SCAN on ZnMe2 gas instead; Ga 2p3/2 at 1116.4 eV from the Fermi level in gallium (as given by the X-Ray Data Booklet), with HSE06 made to match r²SCAN on GaMe3 gas instead; In 3d5/2 at 443.9 eV from the Fermi level in indium (as given by the X-Ray Data Booklet), with HSE06 made to match r²SCAN on InMe3 gas instead. ", "known_errors": "Our lab check was on OH, water and small molecules on oxides, half of them on TiO₂. r²SCAN missed 14 measured shifts between two lines of one element in one sample by 0.30 eV on average, or 11% of their mean size (HSE06 by 0.31 eV and PBEsol by 0.29 eV), and by 1.1 at most, and had the right sign in 14 of the 14 of 0.2 eV or more. It missed 4 distances between lines of unlike elements by 0.34 eV on average, or 0.16% (HSE06 by 0.26 eV and PBEsol by 0.53 eV), and by 0.5 at most. That met our own marks. It had no case like this one, with such a species on this sort of substrate, so these values' errors may be larger. The scale of Zn, Ga and In is set in a metallic crystal, and carries over to other materials less well. On such scales r²SCAN's binding energies of gases were off from measurements by -0.1 to +0.1 eV for Sn, -1.2 to -0.3 eV for Ti, -1.1 to -0.3 eV for Cr, +0.3 to +0.4 eV for Fe and +0.2 to +0.9 eV for Co (at most 0.3%), and no other element was tested. A distance between such a line and another element's has that error too, and shifts between like compounds should be surer. On the molecules by which we chose the PAW files, r²SCAN's shifts differed on average from those of all-electron PySCF, whose whole core relaxes, by 0.03 eV for O (2%; 8 molecules; 0.05 eV in the final-state part alone), 0.05 eV for C (1%; 10 molecules; 0.03 eV in the final-state part alone), 0.14 eV for Zn (6%; 3 molecules; 0.29 eV in the final-state part alone), 0.04 eV for Ga (2%; 4 molecules; 0.29 eV in the final-state part alone) and 0.04 eV for In (2%; 3 molecules; 0.08 eV in the final-state part alone). In tests on a few insulators and semiconductors, a line moved by 0.03 eV on average and 0.16 at most with the holes twice as far apart, at the same coverage (21 holes, in PBEsol); by 0.03 eV on average and 0.10 at most with a thicker slab (9 holes, in PBEsol); by 0.01 eV on average and 0.08 at most with a finer k-mesh (15 holes, in PBEsol); by 0.03 eV on average and 0.13 at most with a cutoff of 600 eV and exact projectors (9 holes, in r²SCAN). Between our thin slabs of one compound, the distance of the substrate's own lines from each other varies by up to about 0.4 eV (0.7 in SrTiO₃). No shift of a surface species from a free molecule was checked against measurements, and such a one also has the error of the face's vacuum level. The lines are for this coverage, and include the field of the species in the other cells. In three PBEsol tests outside metals, a quarter of the coverage moved a line by 0.14 to 0.37 eV, or 14 to 27% of the species' change to the vacuum level. A line also depends on its structure: bonds 0.02 Å shorter moved one molecule's Hf 4f by 0.22 eV.", "substrate": {"about": "Its own lines are of a hole on one atom near the clean slab's middle, which is only 5 Å under its outermost atoms, moved by their initial-state shifts to the mean of that element's atoms there.", "binding_energy_eV": {"In 3d5/2": {"r²SCAN": 450.38, "HSE06": 450.5, "PBEsol": 450.19}, "Ga 2p3/2": {"r²SCAN": 1123.01, "HSE06": 1123.15, "PBEsol": 1122.76}, "Zn 2p3/2": {"r²SCAN": 1027.16, "HSE06": 1027.3, "PBEsol": 1027.0}, "O 1s": {"r²SCAN": 536.04, "HSE06": 536.05, "PBEsol": 536.09}}, "standard_deviation_of_those_atoms'_levels_in_r²SCAN_eV": {"In": 0.25, "Ga": 0.2, "Zn": 0.23, "O": 0.27}, "electronic_permittivity_in_the_slab's_middle_in_r²SCAN": 4.2, "change_of_the_vacuum_level_from_the_clean_face's_in_r²SCAN_eV": -0.47}, "lines": [{"line": "O 1s", "atom": "O1", "which_is": "O in HCOOH, bonded to C, and to Zn of the surface", "atoms_like_it_with_itself": 1, "bond_lengths_ang": {"C": [1.24], "surface Zn": [2.01]}, "height_over_the_clean_face's_outermost_heavy_atom_ang": 0.2, "doubt": "Its energy was slow to settle, probably as electrons drifted into a level that the hole pulls down. So every functional's value may include some or all of that transfer, and a measured line may be split, or lie higher. ", "binding_energy_eV": {"r²SCAN": 538.96, "HSE06": 539.01, "PBEsol": 538.89}, "shifts": [{"from": "the substrate's own line", "eV": {"r²SCAN": 2.92, "HSE06": 2.96, "PBEsol": 2.81}, "initial-state_part_in_r²SCAN_eV": 1.46, "final-state_part_in_r²SCAN_eV": 1.46}, {"from": "free HCOOH's O bonded to C", "eV": {"r²SCAN": 0.08, "HSE06": 0.13, "PBEsol": -0.07}, "initial-state_part_in_r²SCAN_eV": 1.86, "final-state_part_in_r²SCAN_eV": -1.78}], "in_r²SCAN": {"bader_charge_without_and_with_the_hole_e": [-1.22, -0.7], "species'_gain_of_bader_electrons_with_the_hole": 0.21, "correction_for_the_hole's_images_already_included_eV": 2.85}}, {"line": "C 1s", "atom": "C2", "which_is": "C in HCOOH, bonded to H and 2 O", "atoms_like_it_with_itself": 1, "bond_lengths_ang": {"H": [1.09], "O": [1.24, 1.28]}, "height_over_the_clean_face's_outermost_heavy_atom_ang": 1.0, "doubt": "Its energy was slow to settle, probably as electrons drifted into a level that the hole pulls down. So every functional's value may include some or all of that transfer, and a measured line may be split, or lie higher. ", "binding_energy_eV": {"r²SCAN": 295.03, "HSE06": 295.54, "PBEsol": 294.84}, "shifts": [{"from": "free HCOOH's C bonded to H and 2 O", "eV": {"r²SCAN": -0.7, "HSE06": -0.37, "PBEsol": -0.75}, "initial-state_part_in_r²SCAN_eV": 1.53, "final-state_part_in_r²SCAN_eV": -2.23}], "in_r²SCAN": {"bader_charge_without_and_with_the_hole_e": [1.64, 0.47], "species'_gain_of_bader_electrons_with_the_hole": 0.45, "correction_for_the_hole's_images_already_included_eV": 2.76}}, {"line": "O 1s", "atom": "O3", "which_is": "O in HCOOH, bonded to H and C", "atoms_like_it_with_itself": 1, "bond_lengths_ang": {"H": [1.03], "C": [1.28]}, "hydrogen_bonds": ["donated to O, 1.61 Å from the H"], "height_over_the_clean_face's_outermost_heavy_atom_ang": 0.8, "binding_energy_eV": {"r²SCAN": 539.8, "HSE06": 539.84, "PBEsol": 539.7}, "shifts": [{"from": "the substrate's own line", "eV": {"r²SCAN": 3.76, "HSE06": 3.79, "PBEsol": 3.61}, "initial-state_part_in_r²SCAN_eV": 2.03, "final-state_part_in_r²SCAN_eV": 1.73}, {"from": "free HCOOH's O bonded to H and C", "eV": {"r²SCAN": -0.96, "HSE06": -0.91, "PBEsol": -1.07}, "initial-state_part_in_r²SCAN_eV": 0.82, "final-state_part_in_r²SCAN_eV": -1.78}], "in_r²SCAN": {"bader_charge_without_and_with_the_hole_e": [-1.23, -0.74], "species'_gain_of_bader_electrons_with_the_hole": 0.18, "correction_for_the_hole's_images_already_included_eV": 2.89}}, {"line": "Zn 2p3/2", "atom": "Zn4", "which_is": "surface Zn bonded to 3 O, and to O of the species", "atoms_like_it_with_itself": 1, "bond_lengths_ang": {"O": [1.93, 1.96, 1.98], "species O": [2.01]}, "height_over_the_clean_face's_outermost_heavy_atom_ang": -1.7, "binding_energy_eV": {"r²SCAN": 1027.61, "HSE06": 1027.76, "PBEsol": 1027.46}, "shifts": [{"from": "the substrate's own line", "eV": {"r²SCAN": 0.45, "HSE06": 0.46, "PBEsol": 0.47}, "initial-state_part_in_r²SCAN_eV": 0.26, "final-state_part_in_r²SCAN_eV": 0.19}], "in_r²SCAN": {"bader_charge_without_and_with_the_hole_e": [1.3, 1.9], "correction_for_the_hole's_images_already_included_eV": 2.57}}], "agreement_of_the_functionals": {"shifts_whose_sign_they_agree_on": 5, "shifts_whose_sign_they_disagree_on": 0, "other_shifts_within_0.1_eV_of_zero_in_one_or_more": 1, "their_mean_span": "0.18 eV, or 12% of the shifts' mean size"}, "clean_face's_top_atoms'_binding_energies_in_r²SCAN_eV": ["Zn bonded to 3 O, 3.0 Å deep: 1027.48", "Zn bonded to 3 O, 1.9 Å deep: 1028.13", "O bonded to Ga and In, 0.0 Å deep: 535.19", "O bonded to 2 Ga and Zn, 3.1 Å deep: 536.43", "O bonded to Zn and 2 Ga, 0.9 Å deep: 537.14", "O bonded to Ga, Zn and In, 2.0 Å deep: 536.06", "O bonded to Ga, Zn and In, 2.1 Å deep: 536.50", "O bonded to 3 Ga, 2.8 Å deep: 535.98", "O bonded to 3 Ga, 1.5 Å deep: 537.15", "O bonded to 2 Ga, 0.4 Å deep: 535.70"], "structure": {"about": "In Å, with z along the outward normal. The atoms with lines are numbered, and the rest of the species and the slab's nearest atoms follow.", "cell_ang": [[10.829, 0.0, 0.0], [0.318, 10.751, 0.0], [0.0, 0.0, 24.0]], "atoms": ["O1 0.00 0.00 0.00", "C2 0.01 0.91 0.84", "O3 0.01 2.17 0.59", "Zn4 -0.49 0.42 -1.91", "H 0.05 2.36 -0.42", "H 0.04 0.67 1.91", "O -0.18 2.35 -2.02", "O -2.37 0.25 -2.32", "O 0.85 -0.80 -2.70", "O 1.75 4.23 -0.20", "Ga -1.29 3.78 -2.48", "Ga -2.83 -1.49 -2.00", "Ga 0.36 -1.13 -4.46", "In 1.11 2.39 -3.85", "O 0.43 0.67 -4.99", "O 2.59 1.86 -2.43", "O -1.51 -2.55 -2.96", "O -0.70 5.34 -1.68", "Zn 1.77 -2.30 -1.68", "Zn 2.85 0.02 -2.52", "Ga 1.20 5.44 -1.37", "In -3.14 1.53 -3.84", "In 3.24 3.48 -1.31", "O -2.49 -2.52 -0.53"]}, "run_times": ["the ground state of a slab in VASP, in PBEsol and then r²SCAN and then HSE06, with its answer to a field (98 atoms): 1,403 s on 16 vCPUs (AMD EPYC).", "a core hole of a slab in VASP, in PBEsol and then r²SCAN and then HSE06, 4 runs (98 atoms): 932 to 2,299 s each on 16 vCPUs (AMD EPYC, Intel Xeon)."]}